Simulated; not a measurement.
{"formula": "NiSb2O6", "space_group": "P4_2/mnm", "property": "core-level binding energy in X-ray photoemission", "of": {"line": "O 1s"}, "method": {"name": "r²SCAN+U (U = 2.4 eV on Ni) without the valence electrons' spin–orbit coupling, with a core electron taken out of one atom in a supercell of 72 atoms, and the valence electrons relaxed (ΔSCF)", "program": "dft", "known_error": "We have set no line with a U against a measurement. Without one, r²SCAN's own energies in crystals with a gap were usually too high, by up to 1.3 eV for a 1s line and 3.8 for others."}, "notes": ["The spins were started in the crystal's antiferromagnetic order.", "Counted from the valence band's top, an energy tells as much of that top as of the atom's charge, and a spectrum that is counted from the Fermi level would lie higher.", "The sites of O are numbered as the structure lists them, and a value without a site is the mean over its atoms.", "The energies are the calculation's own, with no measured line to set their scale. In the supercell, the DFT code's search for a lower state of the electrons was off. Satellites, vibrations and surfaces are left out.", "The remaining notes are on the crystal's structure and ground state.", "In our tests on oxides of divalent Mn or Ni, the gap in r²SCAN with a U was mostly too narrow, by up to 1.8 eV.", "r²SCAN+U can choose the wrong magnetic order, or give one to a crystal that really has none."], "structure": {"cell": {"a": 4.661, "c": 9.256}, "sites": [["Ni", "2a", 0, 0, 0], ["Sb", "4e", 0, 0, 0.3323], ["O", "4f", 0.3097, 0.3097, 0], ["O", "8j", 0.302, 0.302, 0.3284]], "relaxed_in": "r²SCAN+U (U = 2.4 eV on Ni)", "starting_structure": "a calculated one from the Materials Project"}, "values": {"binding_energy_from_the_valence_band_top_eV": 528.69, "binding_energy_from_the_valence_band_top_by_site_eV": {"O1": 528.69, "O2": 528.68}, "counted_from": "the valence band's top"}, "ground_state": {"method": "r²SCAN+U", "program": "dft", "energy_above_hull_meV_per_atom": 0, "magnetic_order": "antiferromagnetic"}, "notes_on_the_results": {"notes": ["The same calculation in plain r²SCAN gives a mean of 529.45 eV.", "The hole leaves the supercell charged. The DFT code adds 0.47 eV for its periodic images, with the electrons' permittivity of 4.6 to 4.9 that it gives in PBEsol+U."]}, "run_times": {"this_property": ["r²SCAN+U single point (36 atoms, 32 k-points, spin-polarised): 15 s on 16 vCPUs (AMD EPYC).", "PBEsol+U DFPT permittivity and Born charges with their ground state (36 atoms, 60 k-points, 240-point k-mesh for the field's response in a reduced basis, spin-polarised): 11 min on 32 vCPUs (AMD EPYC).", "pydefect, image-charge correction: 2 s on 4 vCPUs (AMD EPYC).", "r²SCAN+U ΔSCF core-level binding energy from a ground state and a core-hole run, 2 runs (72 atoms, 16 k-points, spin-polarised): 3.9 to 4.9 min each on 16 vCPUs (AMD EPYC).", "r²SCAN single point (36 atoms, 32 k-points, spin-polarised): 15 s on 16 vCPUs (AMD EPYC).", "r²SCAN ΔSCF core-level binding energy from a ground state and a core-hole run, 2 runs (72 atoms, 16 k-points, spin-polarised): 2.5 to 3.1 min each on 16 vCPUs (AMD EPYC).", "Together these used 9.9 vCPU-hours."]}}